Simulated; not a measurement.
{"formula": "PbAl2SiO6", "space_group": "C2/c", "property": "orbital make-up of the electronic states", "method": {"name": "r²SCAN, with Löwdin's projections of the states", "program": "our DFT code", "known_error": "In our tests on 61 crystals, our DFT code and VASP agreed within 0.05 eV on a centre and 1 point on a share nine times in ten, but another choice of orbitals often changes a share by 10 to 60% of itself, and typically moves a centre by 0.1 eV, or by 0.3 for an early metal's d and 0.7 for a metal's p."}, "notes": ["Our DFT code projects the states on free atoms' orbitals, made orthogonal by Löwdin's method, and our own script averages over energy, so counts and shares are approximate.", "A shell's centre is the mean energy of the middle 80% of its filled states, over all its element's atoms, and its marks are the means around their 10% and 90% points. Its count includes its share of the bonds, so a formally empty shell has one too.", "What a shell has below the lowest energy that is counted, as in the 2s bands of N, O and F, is left out, so its count can be short.", "Energies are from the valence-band top, and states are counted down to −12 eV, or −17 for Pb 6s. A shell may have gaps between its marks, so its centre is a mean and needn't be a level. Weight in a distant band can pull a mark far out, and the centre too.", "The shares of the highest filled and the lowest empty state are means over any states that are degenerate with them. Those within 0.3 eV can differ, since a flatter band nearby can outweigh that state.", "The rest of the states lies in shells that aren't named, such as most elements' outer s, or in no orbital, as between the atoms.", "These states are calculated without spin–orbit coupling, which would split Pb 6p.", "The remaining notes are on the crystal's structure and ground state.", "The gap in r²SCAN is typically 20 to 30% too narrow, by our tests.", "With spin–orbit coupling a gap in r²SCAN is usually too narrow, so it needn't be nearer the real one than the gap without."], "caution": "The crystal's structure or ground state is in some doubt; see the notes after the results.", "values": {"filled_shells": {"Pb 6s": {"electrons_per_atom": 1.9, "centre_eV": -4.99, "lower_mark_eV": -6.6, "upper_mark_eV": -0.1}, "Pb 6p": {"electrons_per_atom": 0.8, "centre_eV": -2.57, "lower_mark_eV": -4.2, "upper_mark_eV": -1.2}, "Al 3p": {"electrons_per_atom": 0.7, "centre_eV": -3.57, "lower_mark_eV": -6.0, "upper_mark_eV": -1.5}, "Si 3p": {"electrons_per_atom": 0.9, "centre_eV": -4.12, "lower_mark_eV": -5.9, "upper_mark_eV": -2.1}, "O 2p": {"electrons_per_atom": 5.2, "centre_eV": -2.34, "lower_mark_eV": -5.3, "upper_mark_eV": -0.5}}, "shares_within_0.3_eV_of_the_valence_band_top_percent": {"O 2p": 83, "Pb 6s": 14, "Al 3p": 1, "the rest": 2}, "shares_within_0.3_eV_of_the_conduction_band_bottom_percent": {"Pb 6p": 74, "O 2p": 8, "Al 3p": 3, "Si 3p": 2, "the rest": 13}, "shares_of_the_highest_filled_state_percent": {"O 2p": 88, "Pb 6s": 9, "the rest": 2}, "shares_of_the_lowest_empty_state_percent": {"Pb 6p": 76, "O 2p": 9, "Si 3p": 3, "Al 3p": 1, "the rest": 12}}, "structure": {"cell": {"a": 9.34, "b": 11.203, "c": 5.582, "beta": 110.41}, "sites": [["Pb", "4e", 0, 0.1441, 0.25], ["Al", "8f", 0.2458, 0.0815, 0.8565], ["Si", "4e", 0, 0.7065, 0.25], ["O", "8f", 0.0669, 0.3678, 0.013], ["O", "8f", 0.134, 0.2078, 0.7183], ["O", "8f", 0.1861, -0.0183, 0.5952]], "relaxed_in": "r²SCAN", "starting_structure": "a calculated one from the Alexandria database"}, "ground_state": {"method": "r²SCAN", "program": "our DFT code", "energy_above_hull_meV_per_atom": 55, "magnetic_order": "none"}, "notes_on_the_results": {"notes": ["The remaining notes are on the crystal's structure and ground state.", "The crystal's relaxation moved far from the starting structure."]}, "run_times": {"this_property": ["Our DFT code, r²SCAN single point with density of states (20 atoms, 80 k-points, 704-point k-mesh for the density of states): 40 s on 16 vCPUs (Intel Xeon)."]}}